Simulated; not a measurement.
{"formula": "PbZrO4", "space_group": "I4_1md", "property": "Seebeck coefficient against doping and temperature", "of": {"carriers": "electrons"}, "method": {"name": "Boltzmann equation at a constant relaxation time, on HSE06's bands with spin–orbit coupling, as our own script fitted them to its levels and r²SCAN's", "program": "The DFT code and BoltzTraP2 26.3.1", "known_error": "In our only tests with gaps over 1 eV in r²SCAN, on three oxides and TiCoSb, whose gaps reach 2.2 eV, it fell short of all 14 measured coefficients, typically by a third."}, "notes": ["BoltzTraP2 interpolated the bands from 75 k-points that symmetry leaves distinct, and misses further points near the edges by about 2 meV.", "Each mass is that of one parabolic band with as many electrons and the same conductivity or Seebeck coefficient.", "The values without an axis are for grains of all orientations side by side.", "While one sign of carrier conducts, the coefficient depends on how the relaxation time changes with energy, and not on its length. The second set of values has scattering in proportion to the density of states, which in doped crystals missed measurements by more, nearly always falling short, and sometimes had the wrong sign.", "The highest power factor is sought among the dopings of 10¹⁷ to 10²¹ per cm³ that give the coefficient the carriers' own sign, and leave the Fermi level within 0.5 eV of the gap.", "Doping only moves the Fermi level in the static crystal's bands, which is crude at 10²¹ per cm³. Phonon drag and polarons are left out, and whether the crystal can be so doped or so heated isn't calculated.", "The remaining notes are on the crystal's structure and ground state.", "The gap in r²SCAN is typically 20 to 30% too narrow, by our tests."], "caution": "Some of these results are doubtful; see the notes after them.", "structure": {"cell": {"a": 6.94, "c": 6.709}, "sites": [["Pb", "4a", 0, 0, 0], ["Zr", "4a", 0, 0, 0.4937], ["O", "8b", 0, 0.3033, 0.5061], ["O", "8b", 0, 0.3074, 0.9905]], "relaxed_in": "r²SCAN", "starting_structure": "a calculated one from the Alexandria database"}, "values": {"net_doping_per_cm3": [1e+18, 1e+19, 1e+20, 1e+21], "seebeck_coefficient_microvolt_per_K": {"300 K": [-341, -158, -44, null], "600 K": [-431, -238, -85, null], "900 K": [-485, -290, -120, null]}, "seebeck_coefficient_with_scattering_by_density_of_states_microvolt_per_K": {"300 K": [-292, -118, -23, null], "600 K": [-380, -190, -49, null], "900 K": [-431, -238, -74, null]}, "seebeck_coefficient_by_axis_microvolt_per_K": {"a": {"300 K": [-341, -158, -44, null], "600 K": [-431, -238, -84, null], "900 K": [-485, -290, -119, null]}, "c": {"300 K": [-340, -158, -44, null], "600 K": [-431, -239, -85, null], "900 K": [-486, -291, -121, null]}}, "conductivity_over_relaxation_time_1e18_per_ohm_m_s": {"300 K": [0.091, 0.89, 8.0, null], "600 K": [0.087, 0.86, 7.8, null], "900 K": [0.083, 0.82, 7.6, null]}, "conductivity_over_relaxation_time_by_axis_1e18_per_ohm_m_s": {"a": {"300 K": [0.083, 0.82, 7.3, null], "600 K": [0.079, 0.79, 7.1, null], "900 K": [0.076, 0.75, 6.9, null]}, "c": {"300 K": [0.11, 1.0, 9.4, null], "600 K": [0.1, 1.0, 9.2, null], "900 K": [0.097, 0.96, 8.9, null]}}, "fermi_level_above_the_conduction_band_bottom_eV": {"300 K": [-0.03, 0.04, 0.24, null], "600 K": [-0.13, 0.0, 0.23, null], "900 K": [-0.24, -0.06, 0.21, null]}, "conductivity_mass_in_electron_masses": {"300 K": [0.31, 0.32, 0.35, null], "600 K": [0.32, 0.33, 0.36, null], "900 K": [0.34, 0.34, 0.37, null]}, "seebeck_mass_in_electron_masses": {"300 K": [0.3, 0.3, 0.32, null], "600 K": [0.31, 0.31, 0.32, null], "900 K": [0.31, 0.31, 0.32, null]}, "highest_power_factor_over_relaxation_time_1e10_W_per_m_K2_s": {"300 K": 2.3, "600 K": 6.2, "900 K": 11}, "doping_at_that_power_factor_per_cm3": {"300 K": 1e+19, "600 K": 4e+19, "900 K": 7e+19}, "seebeck_coefficient_at_that_power_factor_microvolt_per_K": {"300 K": -132, "600 K": -137, "900 K": -139}, "gap_of_these_bands_eV": 2.3}, "ground_state": {"method": "r²SCAN", "program": "dft", "energy_above_hull_meV_per_atom": 67, "magnetic_order": "none"}, "notes_on_the_results": {"notes": ["The bands are r²SCAN's, corrected by a fit to HSE06's own levels at 54 k-points. Near the edges the fit misses a point that is left out of it by about 9 meV, on average.", "The bands have a gap of 2.30 eV, against a gap of 1.34 eV in r²SCAN with spin–orbit coupling.", "Within 0.3 eV of their bottom, the conduction bands have minima at Γ (one valley).", "A null Seebeck coefficient at one doping is where the Fermi level would lie over 0.5 eV beyond the gap, which wasn't calculated.", "The remaining notes are on the crystal's structure and ground state.", "Another structure of this formula, one built by analogy with a form of ZrGeO₄, in space group I4_1/a, lies 20 meV per atom below the crystal."]}, "run_times": {"this_property": ["r²SCAN+SOC single point with band energies, 3 runs (12 atoms, 4×4×4 k-mesh): from 10 s (bands at 16 k-points) to 16 s (bands at 40 k-points) on 16 vCPUs (AMD EPYC), summing to 40 s.", "r²SCAN+SOC single point with band energies, 3 runs (12 atoms, 4×4×4 k-mesh): from 17 s (bands at 4 k-points) to 24 s (bands at 6 k-points) on 4 vCPUs (AMD EPYC), summing to 59 s.", "Gaussian-process model of a hybrid's correction to the bands, 4 runs: 1 to 3 s each on 4 vCPUs (AMD EPYC), summing to 7 s.", "HSE06+SOC single point with band energies, 3 runs (12 atoms, 3×3×3 k-mesh, light settings): from 91 s (bands at 15 k-points) to 1.8 min (bands at 18 k-points) on 16 vCPUs (AMD EPYC), summing to 4.9 min.", "BoltzTraP2, band interpolation and Boltzmann transport (12 atoms, 24 bands, 75 irreducible k-points): 9 s on 4 vCPUs (AMD EPYC).", "BoltzTraP2, band interpolation and search for valleys (12 atoms, 24 bands, 75 irreducible k-points): 3 s on 4 vCPUs (AMD EPYC).", "Together these used 94 vCPU-minutes."]}}